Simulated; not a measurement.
{"formula": "LaPt2SnSb", "space_group": "P4/nmm", "property": "Mössbauer parameters", "of": {"nucleus": "119Sn"}, "method": {"name": "r²SCAN", "program": "dft", "known_error": "In our tests its isomer shifts missed 27 measured ones by 0.12 mm/s on average, and its splittings were typically a quarter off, and too large for tin(II)."}, "notes": ["The parameters are for atoms at rest. Velocities are for the γ ray of 23.87 keV. The splitting has the sign of eQVzz, for the excited level's tabulated quadrupole moment Q of −132 mb (Stone, IAEA, INDC(NDS)-0833, 2021).", "The isomer shift is against CaSnO₃ or SnO₂, from the density at the nucleus by a straight line that is fitted to the measured shifts of 27 sites. How well it ranks similar crystals hasn't been tested.", "Spin–orbit coupling is left out, which can move the gradients at and beside Pt, Sn and Sb. In our tests it moved some heavy elements' by next to nothing, and Bi's in Bi₂Se₃ by over half."], "values": {"sites": {"Sn": {"isomer_shift_mm_per_s": 1.62, "quadrupole_splitting_mm_per_s": 0.8, "Vzz_1e21_V_per_m2": -9.66, "asymmetry": 0, "Vzz_axis": "along c"}}}, "structure": {"origin_choice": 2, "cell": {"a": 4.599, "c": 10.734}, "sites": [["La", "2c", 0.25, 0.25, 0.2373], ["Pt", "2a", 0.75, 0.25, 0], ["Pt", "2c", 0.25, 0.25, 0.6286], ["Sn", "2b", 0.75, 0.25, 0.5], ["Sb", "2c", 0.25, 0.25, 0.8709]], "relaxed_in": "r²SCAN", "starting_structure": "a calculated one from the Open Quantum Materials Database"}, "ground_state": {"method": "r²SCAN", "program": "dft", "energy_above_hull_meV_per_atom": 33, "magnetic_order": "none"}, "notes_on_the_results": {"notes": ["By Löwdin's projections, Sn's valence shell holds 1.38 s and 2.80 p electrons, of which the p orbital along the axis of Vzz holds 1.06 electrons, and the two across it 0.87 each on average. These counts move charge from anions to cations, so they compare only between sites with like neighbours, and to about 0.03 electron. In our tests an imbalance of under 0.2 electron followed the gradient poorly. In a few test crystals an s electron was worth about +3.6 mm/s of shift, and a p electron −0.4."]}, "run_times": {"this_property": ["r²SCAN single point with electric field gradients (10 atoms, 1,690 k-points): 17 s on 16 vCPUs (AMD EPYC).", "r²SCAN single point with electric field gradients (10 atoms, 784 k-points): 38 s on 4 vCPUs (AMD EPYC).", "r²SCAN single point (10 atoms, 384 k-points): 27 s on 4 vCPUs (AMD EPYC).", "Together these used 8.9 vCPU-minutes."]}}